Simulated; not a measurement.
{"formula": "Y2Ni3Ge", "space_group": "P6_3/mmc", "property": "plasma frequency and Fermi velocity", "method": {"name": "r²SCAN", "program": "The DFT code and BoltzTraP2 26.3.1", "known_error": "In our tests on 28 metals, its plasma frequencies missed the measured ones by 13% in the median and were mostly too high, most of all in the magnets Fe and FeSn, at 1.7 and 2.6 times the measured."}, "notes": ["BoltzTraP2 interpolated the bands from 105 irreducible k-points. The sums over the Fermi surface are at 300 K, without spin–orbit coupling. The plasma frequency is Drude's, unscreened. All electrons are taken to have one mean free path λ, which isn't calculated. Correlations that make electrons heavier are left out."], "structure": {"cell": {"a": 5.209, "c": 8.1}, "sites": [["Y", "4f", "1/3", "2/3", 0.0594], ["Ni", "6h", 0.8326, 0.6652, 0.25], ["Ge", "2a", 0, 0, 0]], "relaxed_in": "r²SCAN", "starting_structure": "a calculated one from the Alexandria database"}, "values": {"plasma_frequency_eV": 2.93, "rms_fermi_velocity_1e5_m_per_s": 3.18, "resistivity_times_mean_free_path_1e-16_ohm_m2": 20.4, "lowest_plasma_frequency_eV": 2.32, "highest_plasma_frequency_eV": 3.88, "resistivity_times_mean_free_path_along_best_axis_1e-16_ohm_m2": 14.0, "resistivity_times_mean_free_path_along_worst_axis_1e-16_ohm_m2": 26.5}, "ground_state": {"method": "r²SCAN", "program": "dft", "energy_above_hull_meV_per_atom": 61, "magnetic_order": "none"}, "notes_on_the_results": {"notes": ["The plasma frequency is 2.32 eV in the ab plane and 3.88 along c, with a root mean square of 2.93. On their own k-mesh, these sums have 0.52 states per eV and atom at the Fermi level.", "The resistivity times λ is 26.5 × 10⁻¹⁶ Ω m² in the ab plane and 14.0 along c, with a harmonic mean of 20.4."]}, "run_times": {"this_property": ["r²SCAN single point with band energies (12 atoms, 320 k-points, bands at 48 k-points): 11 s on 4 vCPUs (AMD EPYC).", "r²SCAN single point with band energies, 2 runs (12 atoms, 320 k-points): 9 s (bands at 105 k-points) and 10 s (bands at 320 k-points) on 16 vCPUs.", "BoltzTraP2, band interpolation and Boltzmann transport, 2 runs (12 atoms, 7 bands): 3 s (48 irreducible k-points) and 3 s (105 irreducible k-points) on 4 vCPUs (AMD EPYC).", "Together these used 6.2 vCPU-minutes."]}}